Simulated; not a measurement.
{"material": "amorphous SiO₂/largely crystalline HfO₂ with an oxide layer of Sc, at 10.9×10¹⁴ cations/cm²", "family": "thinner and thicker dipole layers between amorphous silica and largely crystalline hafnia", "design": {"dopant": "Sc", "codopant": null, "share": 50, "cations": 12}, "added_cations_1e14_per_cm2": {"Sc": 10.88}, "method": "Learned potentials made this structure. NEP89 quenched the two films, and PET-MAD relaxed them, and then, with every mass set to 25 u, melted the middle of the stack at 5000 K, held it at 3200 K for 4.5 ps, cooled it to 1400 K in 9 ps and then to 100 K, and relaxed it. r²SCAN at 500 eV (PAW, Γ point, dipole correction) then relaxed it for up to 12 steps, towards 0.12 eV/Å. Atoms tagged 0 stayed where the potentials put them, and those tagged 2 moved as one body. The undoped stacks' and crystalline oxides' values were calculated beforehand in the DFT code, with the same PAW files. A threshold shift is the vacuum step of a blank, which is the same stack with a layer of HfO₂, less this stack's. The blank's layer has as many cations as this one. What HSE06 adds to the blank is taken from a blank with eight. No cell was tested for whether bonds still join the silica to the hafnia.", "check_against_measurements": "At this dose the method failed its check. With La, Al and Y, mean shifts from the blank were 0.37 V off, where predicting no shift gives 0.29, though the three came out in the measured order. From the stack with no layer, which wasn't the check's zero, they were 0.20 V off. The measured values were interpolated or scaled from other doses, and the other elements and quantities are unchecked at this one. Measured with Sc alone, in other stacks: −0.05 V for a whole film of its oxide, with fixed charge taken out (Adachi et al., ECS Transactions 11(4), 157, 2007).", "limits": "There is no silicon channel, gate metal or fixed charge, and the layer was put at the interface by hand. The potentials have no explicit long-range electrostatics. PET-MAD's energies favour large dipoles more than r²SCAN's do, so it probably exaggerates differences between layers. The slab's free faces can set its gap. The melt's height is fixed by an assumed volume for each oxide, which the added thickness mostly repeats.", "note": "This is one small glass. Its step scatters from glass to glass by 0.6 to 1.2 V, depending on the layer, so only the mean of many is a prediction. A state's shares are as the DFT code divides it among the atoms, and another division would give other shares.", "zero_of_the_shifts": "The blank only adds HfO₂ to HfO₂, which should shift nothing, yet its vacuum step lies 0.41 ± 0.05 V from that of the stack with no layer, for an unknown cause. So the zero of these shifts is unsure by about that much, and those from the blank were mostly more negative than the measured ones. This layer's mean shift is negative from the blank and positive from the stack with no layer, so the calculation doesn't show which way it moves a threshold.", "threshold_shift_of_all_cells_V": {"mean": -0.152, "standard_error": 0.078, "cells": 127, "mean_from_the_stack_with_no_layer": 0.263}, "r2SCAN": {"vacuum_step_hafnia_less_silica_eV": -1.926, "slab_gap_eV": 4.14, "highest_filled_state_shares": {"Si": 0.01, "O": 0.94, "Hf": 0.01, "Sc": 0.04}, "lowest_empty_state_shares": {"Si": 0.0, "O": 0.35, "Hf": 0.24, "Sc": 0.41}, "threshold_shift_V": 0.423, "largest_force_left_eV_per_angstrom": 0.345, "dopants": {"Sc": {"effective_coordination_number": 4.82, "oxygen_bond_angstrom": 2.076, "share_of_its_oxygens_on_Si": 0.38, "share_of_its_oxygens_on_Hf": 0.62}}, "Si_O_Si_bridges": 40, "oxygens_on_one_Si": 16, "O_O_bonds": 0}, "structure_from_the_learned_potentials": {"cell_angstrom": [10.5, 10.5, 30.0], "elements": "Si O O Si O O Si O O O O O O O O O O O Si Si O Si O O O O Si Si O O Si O O Si Si O Si O Si Si O O O O Si Si O O O O O O O Si Si O O O Si Si Si O O Si O O O Si O O O Si O O O O Hf O O O O Hf O O O O Hf O O O O O O Hf O Hf O O Hf O O O O Hf Hf Hf Hf Hf O Hf Hf Hf Hf O Hf Hf Hf O Hf O O O O Hf O Hf O O O O O O O O O O Hf O O Hf O Hf O O Sc Sc O Sc Sc O Sc O O O Sc Sc Sc Sc O O O O O O O O Sc O Sc O Sc O O O", "tags": "001001101000110110010000100110111011001001111000011011011100100101110101111211211112112222121222212212221121211121221122111221112212122211222112111111111111111111111111111111", "positions_angstrom": [[9.808, 4.388, 6.154], [6.827, 3.411, 7.948], [6.127, 4.765, 10.239], [0.954, 9.727, 6.601], [6.502, 7.398, 5.605], [4.847, 6.91, 10.089], [2.98, 4.497, 9.332], [2.878, 5.903, 8.51], [8.398, 7.333, 9.977], [0.759, 0.532, 5.615], [5.803, 4.938, 6.157], [9.678, 7.114, 7.609], [1.067, 5.374, 13.296], [2.553, 7.908, 13.606], [9.866, 4.404, 7.768], [3.132, 8.476, 9.203], [10.181, 0.524, 11.846], [4.779, 7.23, 7.442], [6.358, 0.833, 6.589], [9.32, 1.518, 10.887], [8.28, 4.0, 5.759], [10.03, 7.358, 6.046], [0.396, 3.266, 5.661], [7.738, 0.859, 7.488], [6.041, 2.28, 10.295], [0.888, 8.255, 5.92], [6.811, 3.658, 6.351], [6.812, 1.655, 17.206], [2.657, 9.688, 11.538], [4.859, 0.7, 7.305], [10.418, 4.109, 9.298], [2.607, 10.399, 14.05], [2.748, 9.322, 16.742], [3.263, 0.778, 7.74], [5.838, 3.497, 9.254], [3.473, 4.832, 10.862], [3.914, 7.117, 8.785], [10.159, 9.804, 7.623], [5.818, 9.867, 11.891], [6.037, 6.415, 6.8], [4.265, 3.652, 8.766], [3.206, 4.13, 14.146], [5.763, 0.896, 12.458], [1.529, 3.838, 9.241], [4.938, 5.579, 10.989], [0.844, 1.93, 6.466], [7.196, 6.24, 7.959], [6.655, 10.052, 5.608], [10.175, 5.834, 5.479], [5.44, 4.517, 15.664], [10.057, 5.392, 10.228], [2.39, 1.992, 7.029], [10.449, 9.432, 14.031], [3.482, 9.763, 10.133], [7.415, 8.677, 6.002], [7.293, 9.339, 11.702], [9.861, 2.838, 10.135], [3.141, 0.66, 9.351], [9.21, 0.554, 8.135], [8.287, 7.394, 8.377], [1.587, 3.947, 13.843], [6.299, 2.237, 5.744], [8.869, 8.301, 5.358], [3.201, 9.292, 13.047], [10.222, 1.77, 7.666], [6.237, 3.415, 12.907], [8.105, 1.948, 11.839], [6.506, 2.212, 11.888], [7.6, 8.695, 7.645], [8.941, 0.47, 9.699], [2.43, 9.941, 7.269], [9.092, 6.361, 11.113], [5.798, 7.596, 17.346], [8.026, 6.262, 14.891], [1.113, 3.262, 20.102], [6.369, 9.087, 24.631], [4.605, 6.675, 20.542], [5.226, 1.337, 16.614], [2.871, 9.089, 24.633], [9.911, 5.809, 20.919], [10.309, 3.878, 17.542], [1.366, 6.896, 20.432], [6.669, 3.156, 17.756], [4.615, 6.684, 22.628], [4.819, 9.095, 12.96], [5.296, 6.885, 14.894], [4.614, 2.686, 24.205], [9.867, 6.648, 24.59], [1.117, 9.408, 22.819], [2.867, 3.835, 24.642], [6.442, 5.489, 21.029], [6.365, 1.393, 24.575], [4.738, 5.442, 18.889], [2.868, 0.024, 23.099], [1.11, 1.438, 22.62], [6.369, 0.024, 23.102], [4.613, 1.433, 22.619], [0.353, 1.021, 18.428], [9.868, 0.028, 23.105], [9.869, 9.091, 24.637], [2.923, 6.41, 15.968], [4.618, 9.406, 22.814], [8.118, 1.437, 22.623], [4.619, 7.94, 24.209], [1.163, 1.286, 20.314], [4.554, 1.066, 20.432], [1.115, 2.686, 24.21], [3.088, 3.932, 19.307], [6.362, 3.835, 24.632], [6.98, 7.837, 15.469], [7.996, 6.881, 20.488], [0.548, 2.191, 16.639], [8.12, 7.94, 24.21], [9.89, 0.364, 20.842], [6.366, 5.275, 23.108], [2.866, 5.275, 23.115], [9.881, 4.345, 19.4], [1.309, 5.606, 18.841], [1.118, 7.942, 24.214], [9.865, 1.396, 24.58], [3.097, 7.847, 20.332], [2.794, 0.277, 21.031], [8.169, 5.552, 19.015], [9.867, 5.278, 23.116], [8.121, 6.686, 22.627], [3.519, 0.414, 17.389], [0.522, 8.394, 19.615], [6.348, 0.306, 21.006], [8.118, 4.16, 22.822], [8.121, 9.409, 22.817], [0.319, 6.834, 15.622], [2.868, 6.647, 24.586], [8.414, 3.088, 20.02], [2.863, 1.393, 24.57], [1.116, 4.162, 22.827], [6.37, 6.644, 24.58], [4.653, 5.958, 16.804], [10.424, 9.428, 16.698], [4.613, 4.157, 22.817], [8.116, 2.689, 24.209], [9.865, 3.837, 24.642], [6.552, 9.133, 18.559], [2.966, 5.268, 20.946], [1.113, 6.689, 22.632], [1.352, 8.656, 15.439], [1.226, 5.435, 16.703], [8.273, 5.589, 12.295], [3.55, 6.239, 13.938], [6.653, 5.158, 13.677], [9.879, 7.451, 12.082], [6.6, 4.137, 19.398], [2.949, 1.739, 19.017], [7.225, 0.703, 18.552], [3.219, 4.181, 17.29], [4.088, 3.088, 15.692], [9.075, 9.276, 12.482], [9.953, 9.563, 18.564], [9.917, 6.367, 13.883], [7.861, 9.106, 14.242], [5.132, 5.933, 12.536], [2.486, 1.791, 16.299], [4.85, 3.034, 20.061], [1.292, 2.658, 12.98], [10.348, 1.315, 15.094], [0.952, 3.861, 15.377], [6.146, 7.878, 20.165], [0.905, 0.791, 13.444], [8.336, 8.643, 19.496], [8.091, 1.191, 20.488], [7.934, 1.368, 16.126], [9.002, 10.241, 15.514], [5.056, 9.789, 10.454], [4.765, 10.208, 18.871], [7.736, 9.13, 16.885]]}, "structure_after_r2SCAN": {"cell_angstrom": [10.5, 10.5, 30.0], "elements": "Si O O Si O O Si O O O O O O O O O O O Si Si O Si O O O O Si Si O O Si O O Si Si O Si O Si Si O O O O Si Si O O O O O O O Si Si O O O Si Si Si O O Si O O O Si O O O Si O O O O Hf O O O O Hf O O O O Hf O O O O O O Hf O Hf O O Hf O O O O Hf Hf Hf Hf Hf O Hf Hf Hf Hf O Hf Hf Hf O Hf O O O O Hf O Hf O O O O O O O O O O Hf O O Hf O Hf O O Sc Sc O Sc Sc O Sc O O O Sc Sc Sc Sc O O O O O O O O Sc O Sc O Sc O O O", "tags": "001001101000110110010000100110111011001001111000011011011100100101110101111211211112112222121222212212221121211121221122111221112212122211222112111111111111111111111111111111", "positions_angstrom": [[9.808, 4.388, 6.154], [6.827, 3.411, 7.948], [6.215, 4.783, 10.135], [0.954, 9.727, 6.601], [6.502, 7.398, 5.605], [4.893, 6.947, 10.064], [3.021, 4.515, 9.367], [2.878, 5.903, 8.51], [8.462, 7.367, 9.955], [0.759, 0.532, 5.615], [5.803, 4.938, 6.157], [9.678, 7.114, 7.609], [1.36, 5.381, 13.107], [2.82, 7.841, 13.494], [9.866, 4.404, 7.768], [3.169, 8.499, 9.218], [10.328, 0.736, 11.87], [4.779, 7.23, 7.442], [6.358, 0.833, 6.589], [9.371, 1.623, 10.883], [8.28, 4.0, 5.759], [10.03, 7.358, 6.046], [0.396, 3.266, 5.661], [7.738, 0.859, 7.488], [5.996, 2.328, 10.376], [0.888, 8.255, 5.92], [6.811, 3.658, 6.351], [7.731, 1.908, 17.016], [2.81, 9.782, 11.532], [4.859, 0.7, 7.305], [10.491, 4.17, 9.27], [3.032, 10.331, 14.022], [3.618, 9.592, 16.702], [3.263, 0.778, 7.74], [5.841, 3.486, 9.246], [3.607, 4.874, 10.869], [3.914, 7.117, 8.785], [10.159, 9.804, 7.623], [6.016, 9.819, 11.782], [6.037, 6.415, 6.8], [4.265, 3.652, 8.766], [3.745, 4.496, 13.985], [5.86, 0.81, 12.448], [1.589, 3.816, 9.255], [5.09, 5.611, 10.93], [0.844, 1.93, 6.466], [7.196, 6.24, 7.959], [6.655, 10.052, 5.608], [10.175, 5.834, 5.479], [6.24, 4.601, 15.431], [10.27, 5.516, 10.129], [2.39, 1.992, 7.029], [10.923, 9.296, 13.864], [3.607, 9.793, 10.085], [7.415, 8.677, 6.002], [7.508, 9.354, 11.63], [9.866, 2.955, 10.142], [3.188, 0.684, 9.353], [9.21, 0.554, 8.135], [8.287, 7.394, 8.377], [2.151, 4.103, 13.651], [6.299, 2.237, 5.744], [8.869, 8.301, 5.358], [3.449, 9.228, 12.942], [10.222, 1.77, 7.666], [6.243, 3.303, 13.111], [8.132, 2.025, 11.823], [6.529, 2.201, 11.94], [7.6, 8.695, 7.645], [9.014, 0.531, 9.723], [2.43, 9.941, 7.269], [9.251, 6.403, 11.029], [6.661, 7.699, 17.19], [8.872, 6.542, 14.587], [2.109, 3.436, 20.006], [7.423, 9.281, 24.458], [5.621, 6.828, 20.365], [6.171, 1.572, 16.41], [3.925, 9.283, 24.46], [10.938, 5.953, 20.792], [11.355, 3.898, 17.479], [2.388, 7.022, 20.28], [7.659, 3.431, 17.53], [5.669, 6.878, 22.456], [5.037, 8.909, 12.78], [6.139, 6.946, 14.69], [5.668, 2.88, 24.032], [10.921, 6.842, 24.417], [2.171, 9.602, 22.647], [3.921, 4.029, 24.47], [7.497, 5.686, 20.852], [7.419, 1.587, 24.403], [5.723, 5.568, 18.734], [3.922, 0.218, 22.927], [2.164, 1.632, 22.447], [7.423, 0.218, 22.93], [5.667, 1.627, 22.446], [1.456, 1.167, 18.264], [10.922, 0.222, 22.933], [10.923, 9.285, 24.465], [3.833, 6.674, 15.931], [5.672, 9.6, 22.641], [9.172, 1.631, 22.451], [5.673, 8.134, 24.037], [2.208, 1.484, 20.153], [5.605, 1.263, 20.246], [2.169, 2.88, 24.037], [4.069, 4.109, 19.106], [7.416, 4.029, 24.46], [7.765, 7.97, 15.327], [9.041, 7.09, 20.301], [1.497, 2.27, 16.399], [9.174, 8.134, 24.037], [10.928, 0.542, 20.644], [7.42, 5.469, 22.936], [3.92, 5.469, 22.942], [10.889, 4.499, 19.267], [2.284, 5.732, 18.704], [2.172, 8.136, 24.042], [10.919, 1.59, 24.408], [4.11, 7.986, 20.113], [3.849, 0.486, 20.856], [9.224, 5.759, 18.848], [10.921, 5.472, 22.943], [9.175, 6.88, 22.455], [4.456, 0.709, 17.214], [1.418, 8.467, 19.531], [7.377, 0.465, 20.834], [9.172, 4.354, 22.65], [9.175, 9.603, 22.644], [1.23, 6.986, 15.671], [3.922, 6.841, 24.413], [9.397, 3.258, 19.857], [3.917, 1.587, 24.398], [2.17, 4.356, 22.655], [7.424, 6.838, 24.408], [5.528, 6.02, 16.672], [11.206, 9.66, 16.613], [5.667, 4.351, 22.645], [9.17, 2.883, 24.037], [10.919, 4.031, 24.469], [7.476, 9.313, 18.384], [3.995, 5.433, 20.793], [2.167, 6.883, 22.459], [2.139, 8.872, 15.523], [2.171, 5.497, 16.578], [8.326, 5.496, 11.973], [4.258, 6.507, 13.908], [7.188, 5.27, 13.524], [10.031, 7.489, 11.975], [7.619, 4.314, 19.225], [3.956, 1.976, 18.844], [8.153, 0.95, 18.362], [4.097, 4.381, 17.13], [5.015, 3.17, 15.021], [9.338, 9.364, 12.392], [10.966, 9.772, 18.528], [10.846, 6.902, 13.847], [8.309, 9.438, 14.143], [5.537, 5.942, 12.421], [3.458, 2.003, 15.994], [5.898, 3.205, 19.882], [2.068, 2.708, 12.874], [11.214, 1.316, 14.907], [1.66, 3.948, 15.226], [7.152, 8.028, 19.962], [1.459, 0.864, 13.146], [9.287, 8.912, 19.337], [9.101, 1.355, 20.294], [8.841, 1.592, 15.927], [9.739, 10.382, 15.365], [5.192, 9.808, 10.369], [5.741, 10.437, 18.662], [8.567, 9.271, 16.709]]}, "run_times": ["melt and quench of 2 cells with the learned potential PET-MAD, 64 runs (174 atoms): 2,165 to 7,647 s each on 4 vCPUs (AMD EPYC, Intel Xeon).", "r²SCAN relaxation, 128 runs (174 atoms): 92 to 1,336 s each on 16 vCPUs (AMD EPYC, Intel Xeon).", "HSE06 single point, 4 runs (174 atoms): 486 to 856 s each on 16 vCPUs (AMD EPYC, Intel Xeon)."]}